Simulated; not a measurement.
{"formula": "C12H13N2O8V", "space_group": "P-1", "property": "band gap", "method": {"name": "HSE06, without phonons or spin–orbit coupling, but for the values that name the coupling", "program": "dft", "known_error": "In our tests on crystals of molecules or rare-gas atoms, HSE06's gap was 2 to 4.6 eV narrower than our G₀W₀'s and 3.8 narrower than one measured band gap, though 0.3 above one edge of absorption."}, "notes": ["HSE06's band edges were sought on its k-mesh, at points where the ground state's bands lie at or near their edges, and where its own levels pointed to a narrower gap. So a place that symmetry doesn't fix is usually taken from those bands, and is only rough.", "Coordinates of k are in the reciprocal axes of the conventional cell."], "values": {"band_gap_eV": 4.4, "gap_type": "indirect", "valence_top_at": "near k = (0.33, 0, 0)", "conduction_bottom_at": "Γ", "least_direct_gap_eV": 4.45, "least_direct_gap_at": "Γ", "band_gap_with_spin_orbit_eV": 4.4}, "structure": {"cell": {"a": 6.547, "b": 8.048, "c": 13.607, "alpha": 103.74, "beta": 97.57, "gamma": 96.06}, "sites": [["N", "2i", 0.2079, 0.3808, 0.3766], ["N", "2i", 0.2758, 0.4704, 0.9108], ["H", "2i", 0.0917, 0.0677, 0.8799], ["H", "2i", 0.1493, 0.9504, 0.295], ["H", "2i", 0.2046, -0.015, 0.4843], ["H", "2i", 0.2048, 0.4477, 0.0509], ["H", "2i", 0.2555, 0.2805, 0.6023], ["H", "2i", 0.2527, 0.3337, 0.8858], ["H", "2i", 0.2461, 0.0756, 0.8024], ["H", "2i", 0.2339, 0.7689, 0.1208], ["H", "2i", 0.3181, 0.9585, 0.0061], ["H", "2i", 0.353, 0.5, 0.7731], ["H", "2i", 0.3353, 0.8849, 0.6602], ["H", "2i", 0.39, 0.8244, 0.8314], ["H", "2i", 0.4299, 0.0842, 0.6864], ["V", "2i", 0.2109, 0.5983, 0.3168], ["C", "2i", 0.1568, 0.2375, 0.2034], ["C", "2i", 0.1763, 0.0774, 0.3478], ["C", "2i", 0.1792, 0.2251, 0.3121], ["C", "2i", 0.2049, 0.0975, 0.4534], ["C", "2i", 0.2347, 0.262, 0.5201], ["C", "2i", 0.2361, 0.4026, 0.4777], ["C", "2i", 0.2433, 0.5383, 0.0064], ["C", "2i", 0.2598, 0.7151, 0.0434], ["C", "2i", 0.2723, 0.5913, 0.5313], ["C", "2i", 0.3108, 0.8198, 0.9799], ["C", "2i", 0.3295, 0.5679, 0.8484], ["C", "2i", 0.3491, 0.7455, 0.8821], ["O", "2i", 0.0034, 0.6805, 0.2903], ["O", "2i", 0.1298, 0.1108, 0.13], ["O", "2i", 0.1708, 0.3969, 0.1969], ["O", "2i", 0.2233, 0.1284, 0.8729], ["O", "2i", 0.2604, 0.6886, 0.4679], ["O", "2i", 0.3119, 0.6449, 0.6251], ["O", "2i", 0.3075, 1.0028, 0.6854], ["O", "2i", 0.4114, 0.71, 0.2918]], "relaxed_in": "r²SCAN+rVV10", "starting_structure": "a measured one from the Crystallography Open Database"}, "ground_state": {"method": "r²SCAN+rVV10", "program": "dft", "energy_above_hull_meV_per_atom": 180, "band_gap_eV": 3.31, "magnetic_order": "none"}, "notes_on_the_results": {"notes": ["Spin–orbit coupling doesn't change the gap in r²SCAN on this structure, and so is taken not to change HSE06's.", "The remaining notes are on the crystal's structure and ground state.", "Its volume ends 5% smaller than in the measured structure from which it began. The calculation leaves out thermal and zero-point expansion."]}, "run_times": {"this_property": ["HSE06 single point with band energies (72 atoms, 12 k-points, bands at 6 k-points): 54 s on 32 vCPUs (Intel Xeon).", "r²SCAN single point, 2 runs (72 atoms): 13 s (18 k-points) and 42 s (72 k-points) on 16 vCPUs (Intel Xeon).", "r²SCAN single point with band energies, 2 runs (72 atoms, 18 k-points): 47 s (bands at 109 k-points) and 50 s (bands at 51 k-points) on 16 vCPUs (Intel Xeon).", "r²SCAN+SOC single point with band energies (72 atoms, 18 k-points, with a search for the band edges over many further k-points): 72 s on 16 vCPUs (Intel Xeon).", "Together these used 89 vCPU-minutes.", "Of these, the runs added for a study of the band edges with spin–orbit coupling (methods run: r²SCAN, r²SCAN+SOC) used 60 vCPU-minutes.", "A calculation may also rest on runs that weren't added for it."]}}